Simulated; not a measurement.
{"property": "XPS core-level shifts at a defect", "host": "hexagonal La₂O₃", "formula": "La2O3", "space_group": "P-3m1", "defect": "Hf on a site of La next to an interstitial O", "symbol": "Hf_La–O_i(-1)", "charge": -1, "series": ["Core-level shifts of Hf in hexagonal La₂O₃", "Core-level shifts of the host's atoms around a guest on a site of La next to an interstitial O in hexagonal La₂O₃"], "method": "Every value is calculated by DFT, and not measured, in the plane-wave PAW program VASP 6.6.1. The cell has 120 sites, on a lattice from r²SCAN in our DFT code, with one mean-value k-point, a cutoff of 410 eV and the PAW files Hf_sv_GW, La and O. The start is the lowest state of this charge in an earlier search of many sites, shapes and spins, in r²SCAN and HSE06. Its relaxation is in the meta-GGA r²SCAN, as a closed shell. That state's bonds, charges and core levels are used to choose at most three atoms, within 5.5 Å of the defect. On that structure, r²SCAN, the screened hybrid HSE06 and the GGA PBEsol give each one's binding energy as the difference of two total energies (ΔSCF), without and with a whole core hole. Its electron leaves the cell, the valence electrons relax, and the atoms and the other core electrons are held. The hole has no spin, and there is no spin–orbit coupling. Such an energy holds a constant of the PAW file, so only its shift is given, from a reference in the same supercell. Our own code aligns each cell with the perfect one by its far atoms' core levels, and takes out the potential of a charged defect's images, as Kumagai and Oba's point charges (Phys. Rev. B 89, 195205) in the crystal's calculated static permittivity. Bader charges are from critic2, with the smooth valence density summed in the whole density's basins, so they can differ from all-electron ones. The warm-ups start from neutral atoms' density, which in a charged cell draws a harmless warning from VASP's mixer (BRMIX).", "definitions": "A positive shift is to a higher binding energy. It's that between two peaks of one sample, with one Fermi level, in the limit of few defects. A defect that moves the Fermi level also moves all the peaks together, which isn't counted. A charged defect's own potential is counted, with no screening by free carriers or by a nearby defect of the other sign. The initial-state part is from the Kohn–Sham core level in the ground state, and the screening part is the rest, which is negative where the electrons screen the hole better than at the reference. The final state is the one that an SCF with a closed shell reached, and there are no satellites, widths or intensities. Few atoms lie beside a dilute defect, so a shift doesn't show that its peak could be seen. A small v is a vacancy.", "lab_check": "This method missed its lab check, whose mark was a mean miss of 25%. On 36 shifts of a host's atom with one or two known bonds changed, r²SCAN's mean miss was 0.63 eV, or 56% of the measured shifts' mean size (59% in HSE06 and 52% in PBEsol). Of the 34 that were measured at 0.3 eV or more, it gave 33 the right sign and 1 almost no shift, but it gave the smaller shift of Si–H in silicon the wrong sign. All are lines of O, C, Si, Ge or As, so no metal's line was checked, and none was measured at a lone defect in a bulk crystal. They are of the same bond at a surface, at an interface or in a film, where its strain, screening and charge differ. Our shift was too large in 13 of the 14 where our defect was charged (mostly O–H), and too small in 15 of the 22 where it was neutral. On 6 shifts between two forms of a guest, mostly in heavily doped or implanted samples, r²SCAN's mean miss was 2.55 eV (89%), with every sign right. Most of that miss is from two shifts in SiO₂ between forms of opposite charge, which it made about 2.5 times too large.", "known_error": "In our tests in r²SCAN, a cell about twice as large moved 35 shifts at 16 charged defects by a mean 0.02 eV (1.5% of their mean size) and at most 0.08, and 12 shifts at 6 neutral ones by a mean 0.04 eV (6%) and at most 0.15, at a deep defect in silicon. A cutoff of 600 eV with harder PAW files for the light elements moved 20 shifts by a mean 0.01 eV (0.7%). Like atoms' core levels in the perfect cells differ by up to 0.04 eV, and mostly by under 0.01, so a shift of under 0.1 eV means little. Searching 61 defects again, with three times the random moves, found a lower state at 7 of their 183 stable charges (4%).", "notes": ["In our tests on a few gas molecules, this PAW file for Hf, with its frozen core, made Hf 4f shifts from the HfO₂ molecule's line about 0.3 eV (19%) larger than all-electron ΔSCF's in PySCF."], "lines": [{"line": "Hf 4f", "atom": "Hf1", "which": "the defect's own Hf", "neighbours_in_r²SCAN": "5 O at 1.95 to 2.20 Å", "Bader_charge_in_r²SCAN_e": 2.51, "against": "the line of Hf_La(+1) in the same crystal", "shift_eV": {"r²SCAN": -0.73, "HSE06": -0.76, "PBEsol": -0.68}, "agreement_between_methods": "The three methods agree on the sign. They span 0.08 eV, or 11% of their mean size.", "parts_in_r²SCAN_eV": {"initial_state": -0.8, "screening": 0.07}, "alignment_and_images_included_in_r²SCAN_eV": -0.18, "reference_sites_in_r²SCAN": [{"neighbours": "6 O at 2.11 to 2.17 Å", "Bader_charge_e": 2.59}], "shift_in_r²SCAN_in_a_cell_of_240_sites_eV": -0.78}, {"line": "O 1s", "atom": "O2", "which": "part of the defect itself, on no site of O's own or sharing one", "neighbours_in_r²SCAN": "1 Hf at 1.95 Å, 1 O at 2.42 Å and 3 La at 2.52 to 2.53 Å", "Bader_charge_in_r²SCAN_e": -1.31, "against": "the mean line of O's sites in the perfect crystal", "shift_eV": {"r²SCAN": -0.46, "HSE06": -0.46, "PBEsol": -0.42}, "agreement_between_methods": "The three methods agree on the sign. They span 0.04 eV, or 9% of their mean size.", "parts_in_r²SCAN_eV": {"initial_state": -0.7, "screening": 0.24}, "alignment_and_images_included_in_r²SCAN_eV": -0.15, "reference_sites_in_r²SCAN": [{"share": 0.33, "neighbours": "6 La at 2.73 Å", "Bader_charge_e": -1.44, "shift_from_the_mean_eV": -0.26}, {"share": 0.67, "neighbours": "4 La at 2.37 to 2.45 Å", "Bader_charge_e": -1.36, "shift_from_the_mean_eV": 0.13}], "shift_in_r²SCAN_in_a_cell_of_240_sites_eV": -0.5}, {"line": "O 1s", "atom": "O5", "which": "of the O at and around the defect, the one with the largest positive initial-state shift, which is on or near a site of its own, 2.0 Å from the nearest part of the defect", "neighbours_in_r²SCAN": "1 Hf at 2.03 Å and 3 La at 2.49 to 2.58 Å", "Bader_charge_in_r²SCAN_e": -1.37, "against": "the line of O on the same kind of site in the perfect crystal", "shift_eV": {"r²SCAN": 0.41, "HSE06": 0.42, "PBEsol": 0.36}, "shift_from_the_mean_line_of_all_its_sites_eV": {"r²SCAN": 0.54, "HSE06": 0.55, "PBEsol": 0.48}, "agreement_between_methods": "The three methods agree on the sign. They span 0.06 eV, or 15% of their mean size.", "parts_in_r²SCAN_eV": {"initial_state": 0.3, "screening": 0.11}, "alignment_and_images_included_in_r²SCAN_eV": -0.15, "reference_sites_in_r²SCAN": [{"share": 0.33, "neighbours": "6 La at 2.73 Å", "Bader_charge_e": -1.44, "shift_from_the_mean_eV": -0.26}, {"is_this_atom's": true, "share": 0.67, "neighbours": "4 La at 2.37 to 2.45 Å", "Bader_charge_e": -1.36, "shift_from_the_mean_eV": 0.13}], "shift_in_r²SCAN_in_a_cell_of_240_sites_eV": 0.42}], "structure_in_r²SCAN": {"shape": "One Hf lies 0.32 Å from a 7-fold site of La, with 5 O at 1.95 to 2.20 Å. One O lies between the sites, with 1 Hf at 1.95 Å, 7 O at 2.42 to 3.00 Å and 3 La at 2.52 to 2.53 Å. Those two atoms are 1.95 Å apart.", "largest_force_eV_per_Å": 0.02, "triplet_above_the_closed_shell_at_this_structure_and_k_point_eV": 4.17, "nearest_and_most_shifted_atoms": {"columns": "atom, x, y and z (Å from the defect's middle), Bader charge (e), and initial-state shift (eV; Hf 4f, La 3d and O 1s) from its own site in the perfect crystal, or for one of the defect's own atoms from its reference", "rows": ["Hf1 0.000 0.001 0.973 +2.51 -0.80", "O2 0.000 0.000 -0.972 -1.31 -0.70", "O3 1.737 -1.001 1.257 -1.37 +0.29", "O4 -1.738 -1.001 1.257 -1.37 +0.29", "O5 0.000 2.007 1.261 -1.37 +0.30", "O6 0.000 0.002 3.174 -1.39 +0.01", "O7 0.000 -0.014 -3.395 -1.33 -0.48", "La8 0.000 2.137 -2.315 +2.11 +0.20", "La9 1.860 -1.069 -2.314 +2.11 +0.20", "La10 -1.860 -1.070 -2.313 +2.11 +0.20", "O11 -2.415 1.396 -0.818 -1.39 -0.43", "O12 2.415 1.397 -0.818 -1.39 -0.43", "O13 0.000 -2.795 -0.801 -1.39 -0.42", "La14 1.972 -1.121 3.823 +2.08 -0.12", "La15 -1.972 -1.121 3.823 +2.08 -0.12", "La16 0.000 2.269 3.832 +2.09 -0.08", "La17 0.000 -0.008 -5.623 +2.06 -0.45", "La18 0.000 -4.588 -2.357 +2.08 -0.49", "La19 3.972 2.296 -2.372 +2.08 -0.48", "La20 -3.972 2.296 -2.372 +2.08 -0.48"]}, "references": {"Hf_La(+1)": "One O lies between the sites, with 4 La at 2.30 to 2.57 Å and 3 O at 2.85 to 2.87 Å. One Hf lies on a 7-fold site of La, with 6 O at 2.11 to 2.17 Å. A 4-fold site of O is empty, 1.06 Å from the O and 2.64 Å from the Hf. Those two atoms are 3.70 Å apart. The empty site of O is of kind 2 of 2, which has 4 La at 2.37 to 2.45 Å in the perfect crystal."}, "primitive_cell_Å": ["3.9352 0.0000 0.0000", "-1.9676 3.4080 0.0000", "0.0000 0.0000 6.1270"], "supercell_matrix": [[2, 4, 0], [2, -2, 0], [-1, -2, -2]], "nearest_image_Å": 13.6}, "run_times": ["r²SCAN relaxation in VASP, with core levels and a triplet's single point, 2 runs (120 to 121 atoms): 2,513 to 3,326 s each on 16 vCPUs (AMD EPYC).", "r²SCAN relaxation of the perfect cell in VASP, with core levels (120 atoms): 1,021 s on 16 vCPUs (AMD EPYC).", "r²SCAN single point in VASP, and its Bader charges in critic2, 3 runs (120 to 121 atoms): 481 to 769 s each on 16 vCPUs (AMD EPYC).", "r²SCAN single points without a core hole and with each, in VASP, from a semilocal warm-up, 3 runs (120 to 121 atoms): 1,799 to 5,622 s each on 16 vCPUs (AMD EPYC, Intel Xeon).", "HSE06 single point without a core hole, in VASP, from a semilocal warm-up, 3 runs (120 to 121 atoms): 1,581 to 1,737 s each on 16 vCPUs (AMD EPYC, Intel Xeon).", "HSE06 single point with a core hole, in VASP, from a semilocal warm-up, 6 runs (120 to 121 atoms): 1,027 to 1,930 s each on 16 vCPUs (AMD EPYC, Intel Xeon).", "PBEsol single points without a core hole and with each, in VASP, from a semilocal warm-up, 3 runs (120 to 121 atoms): 527 to 1,007 s each on 16 vCPUs (AMD EPYC).", "PBEsol single point without a core hole, in VASP, from a semilocal warm-up (120 atoms): 292 s on 16 vCPUs (AMD EPYC).", "r²SCAN relaxation in VASP, with core levels and a triplet's single point, 2 runs (240 to 241 atoms): 13,309 to 18,580 s each on 32 vCPUs (AMD EPYC, Intel Xeon).", "r²SCAN relaxation of the perfect cell in VASP, with core levels (240 atoms): 33,244 s on 32 vCPUs (AMD EPYC).", "r²SCAN single points without a core hole and with each, in VASP, from a semilocal warm-up, 3 runs (240 to 241 atoms): 4,722 to 13,853 s each on 32 vCPUs (Intel Xeon)."]}